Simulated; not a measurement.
{"formula": "Tc", "space_group": "P6_3/mmc", "property": "Bader charges", "method": {"name": "r²SCAN, with Bader's analysis of the density", "program": "our DFT code", "known_error": "In our tests on over 100 crystals, our DFT code's and VASP's mean charges of an element differed by 0.01 e in the median, and by about 0.3 e at most, in perchlorates, where our DFT code's match a calculation with all the electrons."}, "notes": ["A Bader charge is not an oxidation state: in a salt it's usually smaller, and in an alloy it also counts how the atoms share the space.", "Our own script averages the atoms' charges, and gives any maximum of the density on a bond between two like atoms of a non-metal or metalloid to those atoms.", "Electrons between the atoms, as in an electride, count as an atom's unless the density has a maximum there."], "structure": {"cell": {"a": 2.736, "c": 4.38}, "sites": [["Tc", "2c", "1/3", "2/3", 0.25]], "relaxed_in": "r²SCAN", "starting_structure": "a measured one from the Crystallography Open Database"}, "values": {"mean_charges_e": {"Tc": 0.0}, "mean_basin_volumes_Å3": {"Tc": 14.2}}, "ground_state": {"method": "r²SCAN", "program": "our DFT code", "energy_above_hull_meV_per_atom": 0, "magnetic_order": "none"}, "run_times": {"this_property": ["Our DFT code, r²SCAN single point with Bader charges (2 atoms, 8,640 k-points): 6 s on 4 vCPUs (AMD EPYC)."]}}